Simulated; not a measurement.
{"formula": "Cs6Dy21S34Cl", "space_group": "C2/m", "property": "Bader charges", "method": {"name": "r²SCAN+rVV10, with Bader's analysis of the density", "program": "our DFT code", "known_error": "In our tests on ten compounds of lanthanides with 4f in the core, our DFT code's charge on the lanthanide was 0.03 to 0.08 e higher than VASP's, and no other element's differed by more."}, "notes": ["Sites are numbered by element in the order of the structure's list, and are given only where an element's atoms differ by 0.05 e or more.", "A Bader charge is not an oxidation state: in a salt it's usually smaller, and in an alloy it also counts how the atoms share the space.", "Our own script averages the atoms' charges, and gives any maximum of the density on a bond between two like atoms of a non-metal or metalloid to those atoms.", "The remaining notes are on the crystal's structure and ground state.", "Dy is calculated as trivalent, with its 4f electrons held in the core, so their moment and levels are left out. Its PAW file is pslibrary's, regenerated with an added f projector that was set by agreement with VASP.", "The gap in r²SCAN+rVV10 is usually too narrow, but the 4f levels that are left out, above all Pr's and Tb's, can really lie inside a wide gap, and make the real one narrower still."], "structure": {"cell": {"a": 17.134, "b": 19.498, "c": 12.983, "beta": 128.68}, "sites": [["Cs", "4i", 0.2686, 0, 0.4154], ["Cs", "8j", 0.0716, 0.3773, 0.7294], ["Dy", "2a", 0, 0, 0], ["Dy", "4g", 0, 0.1986, 0], ["Dy", "4g", 0, 0.4003, 0], ["Dy", "4h", 0, 0.1002, 0.5], ["Dy", "4i", 0.2571, 0, 0.7427], ["Dy", "8j", 0.1278, 0.2005, 0.3766], ["Dy", "8j", 0.1371, 0.1018, 0.8934], ["Dy", "8j", 0.2454, 0.2089, 0.751], ["S", "4i", 0.0739, 0, 0.6924], ["S", "4i", 0.1843, 0, 0.0612], ["S", "4i", 0.442, 0, 0.8197], ["S", "8j", 0.051, 0.1003, 0.1816], ["S", "8j", 0.0607, 0.1938, 0.6889], ["S", "8j", 0.07, 0.2971, 0.1862], ["S", "8j", 0.183, 0.1041, 0.5632], ["S", "8j", 0.1843, 0.1982, 0.0635], ["S", "8j", 0.1886, 0.2987, 0.5578], ["S", "8j", 0.1894, 0.3999, 0.0764], ["Cl", "2d", 0, 0.5, 0.5]], "relaxed_in": "r²SCAN+rVV10", "starting_structure": "a measured one from the Crystallography Open Database"}, "values": {"mean_charges_e": {"Cs": 0.84, "Dy": 1.95, "S": -1.33, "Cl": -0.85}, "charges_of_unlike_sites_e": {"S1": -1.37, "S2": -1.31, "S3": -1.31, "S4": -1.33, "S5": -1.34, "S6": -1.33, "S7": -1.34, "S8": -1.29, "S9": -1.31, "S10": -1.34}, "mean_basin_volumes_Å3": {"Cs": 39.6, "Dy": 15.5, "S": 32.0, "Cl": 37.8}}, "ground_state": {"method": "r²SCAN+rVV10", "program": "our DFT code", "energy_above_hull_meV_per_atom": 0, "magnetic_order_without_4f_moments": "none"}, "run_times": {"this_property": ["Our DFT code, r²SCAN+rVV10 single point with Bader charges (62 atoms, 3×3×3 k-mesh): 90 s on 16 vCPUs (AMD EPYC)."]}}